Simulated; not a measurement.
{"formula": "Ca2InGaS5", "space_group": "Cmc2_1", "property": "spin–orbit splittings at the band edges", "method": {"name": "r²SCAN with spin–orbit coupling", "program": "dft", "known_error": "In our tests on 11 semiconductors with no atom heavier than tellurium, r²SCAN's split-off energies were typically 5% under the measured ones (in Carrier and Wei, arXiv:cond-mat/0403409), while its gaps are usually too narrow, and its spin splittings have had only one test against measurement (Sakano et al., arXiv:1205.3005)."}, "notes": ["The bands, and so the gap, were made self-consistent with spin–orbit coupling, with no atom moved.", "Coordinates of k are in the reciprocal axes of the conventional cell.", "The remaining notes are on the crystal's structure and ground state.", "The gap in r²SCAN is typically 20 to 30% too narrow, by our tests."], "structure": {"cell": {"a": 3.775, "b": 17.378, "c": 11.868}, "sites": [["Ca", "4a", 0, 0.1084, 0], ["Ca", "4a", 0, 0.1234, 0.3584], ["In", "4a", 0, 0.2175, 0.6403], ["Ga", "4a", 0, 0.4418, 0.2315], ["S", "4a", 0, 0.0451, 0.6221], ["S", "4a", 0, 0.2829, 0.9905], ["S", "4a", 0, 0.3153, 0.2895], ["S", "4a", 0, 0.3603, 0.6723], ["S", "4a", 0, 0.5006, 0.3976]], "relaxed_in": "r²SCAN", "starting_structure": "a calculated one from the Alexandria database"}, "values": {"r²SCAN_gap_without_the_coupling_eV": 2.3, "r²SCAN_gap_with_the_coupling_eV": 2.29, "valence_top_at": "near k = (0.03, 0, 0)", "conduction_bottom_at": "zone-boundary point k = (0, 1, 0)", "valence_spin_splitting_meV": 5, "valence_spin_splitting_coefficient_α_eV_Å": 0.07, "conduction_spin_splitting_meV": 0, "conduction_spin_splitting_coefficient_α_eV_Å": "under 0.05"}, "ground_state": {"method": "r²SCAN", "program": "dft", "energy_above_hull_meV_per_atom": 37, "magnetic_order": "none"}, "notes_on_the_results": {"notes": ["Without the coupling, neither edge is a threefold level that lies clear of the other bands, so no split-off energy is given.", "Spins at the valence edge: the band's two branches lie 5.3 meV apart. The edge lies 0.046 Å⁻¹ from Γ, where time reversal makes them meet, and under 1 meV higher than the band there. Near Γ they part by 2αk, with a linear coefficient α of 0.07 eV Å along [1 0 0] and next to nothing across it. The spins keep mostly to one axis, along [0 1 0]. Their component along it makes up 100% of their squared length, with each direction of k weighted by its splitting squared. Rashba's pattern makes up 51% of the spins' squared length, with the same weights.", "Spins at the conduction edge: the band's two branches lie within 1 meV of each other. Near the zone-boundary point k = (0, 1, 0) they have no splitting that is linear in k, or one with a coefficient under 0.05 eV Å. The fit gives about 0.010, which is too small to be resolved here."]}, "run_times": {"this_property": ["r²SCAN+SOC single point with band energies (18 atoms, 24 k-points, with a search for the band edges over many further k-points): 1.9 min on 16 vCPUs (AMD EPYC)."]}}